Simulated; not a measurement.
{"material": "MgCu₂ on GaAs(001)", "family": "metallic compounds on III–V and II–VI semiconductors", "design": {"semiconductor": "GaAs", "face": "(001)", "contact": "MgCu2"}, "name": "MgCu₂ on GaAs(001)", "semiconductor": "GaAs", "semiconductor_face": "(001)", "contact": "MgCu2", "contact_structure": "relaxed from COD 1524810", "contact_space_group": "Fd-3m", "spin": "none, so any magnetic order is left out", "terminating_element": null, "segregated_element": null, "method": "Periodic cells of alternating semiconductor and contact, each with two interfaces and its own orientation of the contact, which takes the strain. The learned potential PET-MAD chose each cell's endings and arrangement. Our DFT code then relaxed all but the semiconductor's middle in r²SCAN (PAW, 480 eV). A barrier joins r²SCAN's Fermi level to the bulk's HSE06 band edges through the electrostatic potential in that middle, with spin–orbit coupling in the valence edge. It and the interface energy are means of the cell's two interfaces. The interface energy is against the bulk semiconductor and the strained contact, whose strain energy is the learned potential's, at the chemical potentials given, which are in the middle of any range that is left free, and against the pure element for any added atoms. That with no reservoir has each cell at the potentials that favour it least, of those that the two crystals allow. A relaxation has settled once its forces are under 0.12 eV/Å and the next step promises under 0.03 eV, or once they are under 0.35 eV/Å and two steps have gained under 0.03 eV.", "check_against_measurements": {"summary": "This method failed its comparison with measurements on such contacts. Against 47 published barriers of cleanly laid contacts on III–V crystals, nearly all pure metals and two on an antimony-covered face, it was 0.30 eV off (root mean square), and 0.19 eV too low on average. The difference between two contacts on one crystal was 0.22 eV off, which is worse than the 0.17 eV of predicting none, though the difference between two semiconductors under one metal did beat that. These compounds, the ordered alloys and interface energies are unchecked. So these values are this method's, and aren't known to be a real contact's.", "properties": {}}, "notes": ["arsenic's chemical potential is against its layers as r²SCAN relaxed them, which lie much further apart than in grey arsenic", "every interface is clean and at 0 K; the search lets the outer 3 to 4 Å of each crystal mix, which for a reactive metal can take up most or all of the contact, as that may be only 11 Å thick", "the search is short and can miss the lowest arrangement, and the barriers have no image lowering or band bending", "the k-mesh is shifted to leave out the zone's centre, so states at a band's very edge aren't sampled; a negative barrier means that the Fermi level lies in the band, and its size is rough", "VASP supplied the band edges' small steps from the k-mesh to the true extrema, and the spin–orbit shift"], "caution": "Some of these results are doubtful; see the notes after them.", "electron_barrier_eV": 0.58, "hole_barrier_eV": 0.64, "hse06_band_gap_eV": 1.23, "interface_energy_J_per_m2": 0.45, "interface_energy_with_no_reservoir_J_per_m2": 0.79, "values_are": "means over the cells", "cells_without_a_result": 0, "barrier_standard_error_eV": 0.13, "barrier_standard_error_is": "from these cells' scatter", "chemical_potentials_against_the_elements_eV": {"Ga": -0.45, "As": -0.45, "Mg": -0.19, "Cu": -0.1}, "cells": [{"contact_face": "(111)", "contact_strains_percent": [-2.2, -5.9], "area_angstrom2": 96.5, "formula": "As55Cu64Ga48Mg41", "electron_barrier_eV": 0.72, "hole_barrier_eV": 0.51, "interface_energy_J_per_m2": 0.4, "k_mesh": [4, 2, 1], "largest_force_eV_per_angstrom": 0.029, "relaxation_settled": true, "thickest_mixed_layer_angstrom": 3.5, "contact_atoms": 105, "contact_atoms_over_3.6_angstrom_from_the_semiconductors": 69, "structure_from_the_learned_potential": {"lattice_angstrom": [[-8.019, 0.0, 0.0], [-4.01, -12.029, 0.0], [-2.522, 1.061, 39.582]], "species": ["Cu", "Cu", "Cu", "Cu", "Cu", "Cu", "Cu", "Cu", "Cu", "Cu", "Cu", "Cu", "Cu", "Cu", "Cu", "Mg", "Mg", "Mg", "Mg", "Mg", "Cu", "Cu", "Cu", "Cu", "Cu", "As", "Mg", "Mg", "Mg", "Mg", "As", "As", "As", "As", "As", "Mg", "Ga", "Ga", "Mg", "Ga", "Ga", "Ga", "Ga", "As", "As", "As", "As", "As", "As", "Ga", "Ga", "Ga", "Ga", "Ga", "Ga", "As", "As", "As", "As", "As", "As", "Ga", "Ga", "Ga", "Ga", "Ga", "Ga", "As", "As", "As", "As", "As", "As", "Ga", "Ga", "Ga", "Ga", "Ga", "Ga", "As", "As", "As", "As", "As", "As", "Ga", "Ga", "Ga", "Ga", "Ga", "Ga", "As", "As", "As", "As", "As", "As", "Ga", "Ga", "Ga", "Ga", "Ga", "Ga", "As", "As", "As", "As", "As", "As", "Ga", "Ga", "Ga", "Ga", "Ga", "Ga", "As", "As", "As", "As", "As", "As", "Ga", "Ga", "Ga", "Ga", "Ga", "Ga", "As", "As", "As", "As", "As", "As", "Mg", "Mg", "Mg", "Mg", "Mg", "Cu", "Cu", "Cu", "Cu", "As", "Mg", "Mg", "Mg", "Mg", "Mg", "Cu", "Cu", "Cu", "Cu", "Cu", "Cu", "Cu", "Cu", "Cu", "Cu", "Cu", "Cu", "Cu", "Cu", "Cu", "Mg", "Mg", "Mg", "Mg", "Mg", "Cu", "Cu", "Cu", "Cu", "Cu", "Mg", "Mg", "Mg", "Mg", "Mg", "Cu", "Cu", "Cu", "Cu", "Cu", "Cu", "Cu", "Cu", "Cu", "Cu", "Cu", "Cu", "Cu", "Cu", "Cu", "Mg", "Mg", "Mg", "Mg", "Mg", "Cu", "Cu", "Cu", "Cu", "Cu", "Mg", "Mg", "Mg", "Mg", "Mg"], "cartesian_positions_angstrom": [[-3.425, -1.885, -15.843], [-5.424, -0.676, -15.8], [-1.396, -3.1, -15.808], [-3.414, -6.701, -15.766], [-5.415, -3.099, -15.789], [-5.412, -5.488, -15.768], [-1.397, -0.667, -15.776], [-7.425, -9.094, -15.748], [-5.422, -10.303, -15.73], [-9.43, -10.301, -15.734], [-7.414, -4.295, -15.749], [-9.44, -5.487, -15.712], [-11.428, -11.498, -15.705], [-5.422, -7.9, -15.664], [-9.43, -7.893, -15.611], [-7.424, -11.5, -14.385], [-7.433, -1.889, -14.38], [-7.421, -6.642, -14.286], [-3.42, -9.132, -14.276], [-3.389, -4.252, -14.284], [-4.751, -1.878, -13.753], [-4.736, -6.68, -13.7], [-8.749, -4.241, -13.661], [-8.715, -9.147, -13.634], [-4.789, -11.53, -13.599], [-2.099, -1.849, -13.542], [-10.099, -6.749, -13.136], [-10.145, -11.519, -13.113], [-6.083, -9.025, -13.122], [-6.052, -4.254, -13.075], [-6.287, -1.864, -11.87], [-4.115, -5.566, -11.731], [-8.078, -5.537, -11.669], [-4.082, -10.152, -11.669], [-8.099, -10.232, -11.567], [-3.622, -0.828, -11.562], [-8.732, -2.834, -11.432], [-6.0, -5.922, -10.131], [-2.126, -5.894, -10.042], [-5.995, -10.087, -10.042], [-10.097, -10.096, -10.01], [-5.194, -2.083, -9.648], [-2.402, -2.137, -9.597], [-6.057, -7.997, -8.71], [-10.074, -8.06, -8.67], [-5.953, -0.032, -8.518], [-5.96, -4.068, -8.486], [-5.984, -12.014, -8.493], [-2.038, -4.075, -8.291], [-8.072, -8.023, -7.214], [-4.025, -8.053, -7.207], [-7.968, -0.001, -7.088], [-7.998, -11.95, -7.051], [-7.988, -3.982, -7.047], [-4.03, -4.073, -6.942], [-8.011, -6.038, -5.708], [-8.004, -1.987, -5.655], [-4.022, -6.11, -5.649], [-4.02, -1.981, -5.658], [-8.01, -9.959, -5.672], [-4.014, -10.014, -5.703], [-6.015, -10.024, -4.253], [-6.015, -6.015, -4.253], [-10.024, -10.024, -4.253], [-10.024, -6.015, -4.253], [-2.005, -2.005, -4.253], [-6.015, -2.005, -4.253], [-6.015, -8.019, -2.835], [-6.015, -4.01, -2.835], [-10.024, -8.019, -2.835], [-2.005, -4.01, -2.835], [-2.005, 0.0, -2.835], [-6.015, 0.0, -2.835], [-4.01, -12.029, -1.418], [-4.01, -8.019, -1.418], [-8.019, -12.029, -1.418], [-8.019, -8.019, -1.418], [-8.019, -4.01, -1.418], [-4.01, -4.01, -1.418], [-4.01, -10.024, 0.0], [-4.01, -6.015, 0.0], [-8.019, -10.024, 0.0], [-8.019, -6.015, 0.0], [-8.019, -2.005, 0.0], [-4.01, -2.005, 0.0], [-6.015, -2.005, 1.418], [-10.024, -10.024, 1.418], [-2.005, -2.005, 1.418], [-6.015, -10.024, 1.418], [-6.015, -6.015, 1.418], [-2.005, -6.015, 1.418], [-10.024, -12.029, 2.835], [-10.024, -8.019, 2.835], [-6.015, -12.029, 2.835], [-6.015, -8.019, 2.835], [-6.015, -4.01, 2.835], [-2.005, -4.01, 2.835], [-4.01, -4.01, 4.253], [-8.019, -12.029, 4.253], [-8.019, -4.01, 4.253], [-4.01, -12.029, 4.253], [-4.01, -8.019, 4.253], [-8.019, -8.019, 4.253], [-4.018, -2.008, 5.662], [-8.02, -10.025, 5.681], [-8.028, -2.003, 5.663], [-4.006, -10.03, 5.677], [-4.007, -6.01, 5.676], [-8.02, -6.015, 5.682], [-6.025, -1.98, 7.073], [-2.016, -2.024, 7.073], [-6.009, -10.032, 7.098], [-6.009, -6.003, 7.098], [-10.026, -10.036, 7.104], [-2.007, -5.999, 7.103], [-6.022, -3.965, 8.49], [-2.016, -0.042, 8.491], [-5.974, -8.019, 8.51], [-10.036, -8.018, 8.52], [-2.009, -4.0, 8.541], [-6.018, -0.008, 8.542], [-8.017, -8.014, 9.876], [-0.03, -0.018, 9.925], [-4.037, -3.985, 9.928], [-8.006, -4.021, 9.943], [-8.005, -12.01, 9.948], [-3.973, -8.016, 9.999], [-7.91, -6.052, 11.352], [-7.919, -9.977, 11.356], [-4.14, -10.12, 11.43], [-4.146, -5.916, 11.433], [-7.992, -2.012, 11.472], [-3.995, -1.996, 11.479], [-5.875, -8.032, 12.38], [-5.937, -3.312, 12.735], [-1.925, -0.756, 12.765], [-1.966, -5.643, 12.837], [-9.986, -10.426, 12.839], [-3.227, -3.156, 13.476], [-7.234, -0.891, 13.478], [-7.234, -10.376, 13.528], [-7.236, -5.697, 13.531], [-3.1, -8.033, 13.663], [-4.578, -0.841, 14.088], [-8.578, -3.212, 14.092], [-4.596, -10.391, 14.114], [-4.594, -5.681, 14.119], [-8.459, -8.039, 14.166], [-2.527, -4.428, 15.437], [-10.548, -11.646, 15.436], [-6.537, -11.663, 15.454], [-6.536, -4.413, 15.46], [-0.524, -0.816, 15.558], [-4.534, -3.231, 15.56], [-6.546, -6.835, 15.611], [-2.533, -2.022, 15.574], [-6.543, -2.025, 15.58], [-6.545, -9.243, 15.617], [-8.536, -10.46, 15.614], [-8.535, -5.616, 15.623], [-4.537, -8.037, 15.669], [-10.541, -9.263, 15.664], [-2.522, -6.809, 15.67], [-8.56, -8.036, 17.169], [-4.548, -5.622, 17.123], [-8.555, -3.222, 17.094], [-4.544, -0.824, 17.091], [-4.548, -10.452, 17.118], [-1.888, -0.793, 17.607], [-9.914, -10.473, 17.638], [-5.895, -8.032, 17.669], [-1.899, -5.596, 17.643], [-5.896, -3.255, 17.614], [-7.238, -10.448, 18.192], [-3.23, -8.036, 18.209], [-7.237, -5.626, 18.196], [-3.226, -3.22, 18.17], [-7.235, -0.827, 18.164], [-3.23, -0.82, 19.676], [-11.254, -10.444, 19.708], [-7.245, -8.034, 19.723], [-3.232, -5.627, 19.723], [-7.24, -3.226, 19.685], [-1.225, -2.017, 19.673], [-9.247, -11.65, 19.685], [-5.241, -9.237, 19.718], [-9.25, -6.827, 19.718], [-5.236, -4.432, 19.715], [-5.238, -11.641, 19.694], [-9.25, -9.24, 19.725], [-5.237, -6.833, 19.733], [-9.249, -4.422, 19.692], [-5.234, -2.028, 19.673], [-7.249, -10.44, 21.24], [-3.239, -8.032, 21.25], [-7.249, -5.632, 21.239], [-3.237, -3.228, 21.224], [-7.242, -0.824, 21.208], [-8.6, -3.232, 21.74], [-4.573, -0.819, 21.733], [-4.595, -10.426, 21.765], [-8.584, -8.014, 21.792], [-4.563, -5.65, 21.8], [-1.913, -0.818, 22.248], [-9.94, -10.438, 22.258], [-5.93, -8.032, 22.319], [-1.922, -5.633, 22.314], [-5.927, -3.238, 22.276]]}, "structure_relaxed_in_r2scan": {"lattice_angstrom": [[-8.019, 0.0, 0.0], [-4.01, -12.029, 0.0], [-2.552, 1.069, 39.651]], "species": ["Cu", "Cu", "Cu", "Cu", "Cu", "Cu", "Cu", "Cu", "Cu", "Cu", "Cu", "Cu", "Cu", "Cu", "Cu", "Mg", "Mg", "Mg", "Mg", "Mg", "Cu", "Cu", "Cu", "Cu", "Cu", "As", "Mg", "Mg", "Mg", "Mg", "As", "As", "As", "As", "As", "Mg", "Ga", "Ga", "Mg", "Ga", "Ga", "Ga", "Ga", "As", "As", "As", "As", "As", "As", "Ga", "Ga", "Ga", "Ga", "Ga", "Ga", "As", "As", "As", "As", "As", "As", "Ga", "Ga", "Ga", "Ga", "Ga", "Ga", "As", "As", "As", "As", "As", "As", "Ga", "Ga", "Ga", "Ga", "Ga", "Ga", "As", "As", "As", "As", "As", "As", "Ga", "Ga", "Ga", "Ga", "Ga", "Ga", "As", "As", "As", "As", "As", "As", "Ga", "Ga", "Ga", "Ga", "Ga", "Ga", "As", "As", "As", "As", "As", "As", "Ga", "Ga", "Ga", "Ga", "Ga", "Ga", "As", "As", "As", "As", "As", "As", "Ga", "Ga", "Ga", "Ga", "Ga", "Ga", "As", "As", "As", "As", "As", "As", "Mg", "Mg", "Mg", "Mg", "Mg", "Cu", "Cu", "Cu", "Cu", "As", "Mg", "Mg", "Mg", "Mg", "Mg", "Cu", "Cu", "Cu", "Cu", "Cu", "Cu", "Cu", "Cu", "Cu", "Cu", "Cu", "Cu", "Cu", "Cu", "Cu", "Mg", "Mg", "Mg", "Mg", "Mg", "Cu", "Cu", "Cu", "Cu", "Cu", "Mg", "Mg", "Mg", "Mg", "Mg", "Cu", "Cu", "Cu", "Cu", "Cu", "Cu", "Cu", "Cu", "Cu", "Cu", "Cu", "Cu", "Cu", "Cu", "Cu", "Mg", "Mg", "Mg", "Mg", "Mg", "Cu", "Cu", "Cu", "Cu", "Cu", "Mg", "Mg", "Mg", "Mg", "Mg"], "cartesian_positions_angstrom": [[-3.421, -1.886, -15.871], [-5.406, -0.673, -15.807], [-1.389, -3.096, -15.843], [-3.409, -6.702, -15.791], [-5.405, -3.102, -15.801], [-5.407, -5.481, -15.786], [-1.401, -0.666, -15.798], [-7.42, -9.095, -15.787], [-5.414, -10.302, -15.742], [-9.433, -10.305, -15.743], [-7.408, -4.279, -15.765], [-9.438, -5.483, -15.735], [-11.423, -11.52, -15.734], [-5.421, -7.899, -15.699], [-9.419, -7.891, -15.626], [-7.415, -11.498, -14.378], [-7.425, -1.878, -14.392], [-7.424, -6.626, -14.275], [-3.417, -9.138, -14.269], [-3.394, -4.261, -14.285], [-4.732, -1.876, -13.757], [-4.729, -6.69, -13.722], [-8.752, -4.21, -13.679], [-8.706, -9.134, -13.646], [-4.777, -11.546, -13.62], [-2.108, -1.887, -13.533], [-10.094, -6.752, -13.126], [-10.136, -11.518, -13.107], [-6.08, -9.012, -13.119], [-6.054, -4.256, -13.055], [-6.279, -1.859, -11.869], [-4.154, -5.614, -11.722], [-8.12, -5.494, -11.653], [-4.095, -10.156, -11.672], [-8.098, -10.232, -11.555], [-3.606, -0.819, -11.564], [-8.716, -2.796, -11.458], [-6.02, -5.905, -10.112], [-2.155, -5.902, -10.038], [-5.999, -10.075, -10.032], [-10.101, -10.107, -10.012], [-5.168, -2.089, -9.648], [-2.374, -2.143, -9.614], [-6.064, -7.989, -8.689], [-10.076, -8.07, -8.652], [-5.956, -0.036, -8.511], [-5.964, -4.056, -8.465], [-5.983, -12.009, -8.491], [-2.051, -4.079, -8.283], [-8.074, -8.024, -7.205], [-4.031, -8.052, -7.201], [-7.97, -0.01, -7.092], [-7.996, -11.951, -7.054], [-7.999, -3.98, -7.047], [-4.036, -4.071, -6.933], [-8.013, -6.037, -5.703], [-8.008, -1.987, -5.65], [-4.022, -6.111, -5.644], [-4.021, -1.976, -5.654], [-8.01, -9.961, -5.666], [-4.016, -10.017, -5.7], [-6.015, -10.024, -4.253], [-6.015, -6.015, -4.253], [-10.024, -10.024, -4.253], [-10.024, -6.015, -4.253], [-2.005, -2.005, -4.253], [-6.015, -2.005, -4.253], [-6.015, -8.019, -2.835], [-6.015, -4.01, -2.835], [-10.024, -8.019, -2.835], [-2.005, -4.01, -2.835], [-2.005, 0.0, -2.835], [-6.015, 0.0, -2.835], [-4.01, -12.029, -1.418], [-4.01, -8.019, -1.418], [-8.019, -12.029, -1.418], [-8.019, -8.019, -1.418], [-8.019, -4.01, -1.418], [-4.01, -4.01, -1.418], [-4.01, -10.024, 0.0], [-4.01, -6.015, 0.0], [-8.019, -10.024, 0.0], [-8.019, -6.015, 0.0], [-8.019, -2.005, 0.0], [-4.01, -2.005, 0.0], [-6.015, -2.005, 1.418], [-10.024, -10.024, 1.418], [-2.005, -2.005, 1.418], [-6.015, -10.024, 1.418], [-6.015, -6.015, 1.418], [-2.005, -6.015, 1.418], [-10.024, -12.029, 2.835], [-10.024, -8.019, 2.835], [-6.015, -12.029, 2.835], [-6.015, -8.019, 2.835], [-6.015, -4.01, 2.835], [-2.005, -4.01, 2.835], [-4.01, -4.01, 4.253], [-8.019, -12.029, 4.253], [-8.019, -4.01, 4.253], [-4.01, -12.029, 4.253], [-4.01, -8.019, 4.253], [-8.019, -8.019, 4.253], [-4.022, -2.007, 5.658], [-8.019, -10.024, 5.678], [-8.031, -2.002, 5.66], [-4.006, -10.03, 5.674], [-4.007, -6.009, 5.674], [-8.019, -6.015, 5.678], [-6.029, -1.985, 7.069], [-2.021, -2.027, 7.068], [-6.009, -10.033, 7.096], [-6.01, -6.009, 7.096], [-10.025, -10.037, 7.103], [-2.005, -6.005, 7.102], [-6.03, -3.971, 8.479], [-2.024, -0.043, 8.48], [-5.972, -8.022, 8.504], [-10.032, -8.021, 8.512], [-2.008, -3.999, 8.527], [-6.018, -0.014, 8.531], [-8.012, -8.019, 9.88], [-0.034, -0.022, 9.915], [-4.039, -3.996, 9.914], [-8.009, -4.016, 9.94], [-8.009, -12.027, 9.947], [-3.972, -8.021, 9.995], [-7.939, -6.042, 11.33], [-7.942, -9.996, 11.336], [-4.16, -10.112, 11.404], [-4.157, -5.935, 11.408], [-7.98, -2.001, 11.462], [-3.972, -2.02, 11.462], [-5.888, -8.039, 12.388], [-5.931, -3.328, 12.68], [-1.92, -0.742, 12.722], [-1.971, -5.65, 12.824], [-9.999, -10.428, 12.812], [-3.209, -3.165, 13.464], [-7.209, -0.88, 13.471], [-7.217, -10.364, 13.502], [-7.218, -5.713, 13.505], [-3.075, -8.038, 13.659], [-4.563, -0.838, 14.05], [-8.564, -3.212, 14.049], [-4.581, -10.39, 14.09], [-4.582, -5.688, 14.089], [-8.438, -8.037, 14.143], [-2.515, -4.432, 15.421], [-10.538, -11.651, 15.45], [-6.531, -11.671, 15.417], [-6.53, -4.415, 15.437], [-0.521, -0.819, 15.544], [-4.529, -3.242, 15.556], [-6.538, -6.841, 15.6], [-2.526, -2.026, 15.58], [-6.536, -2.034, 15.591], [-6.532, -9.248, 15.602], [-8.519, -10.468, 15.627], [-8.524, -5.615, 15.619], [-4.522, -8.044, 15.671], [-10.528, -9.265, 15.664], [-2.518, -6.809, 15.661], [-8.55, -8.036, 17.163], [-4.55, -5.627, 17.121], [-8.555, -3.223, 17.092], [-4.539, -0.827, 17.093], [-4.556, -10.459, 17.111], [-1.894, -0.786, 17.62], [-9.918, -10.466, 17.646], [-5.901, -8.032, 17.666], [-1.898, -5.596, 17.639], [-5.895, -3.268, 17.632], [-7.235, -10.443, 18.198], [-3.232, -8.036, 18.199], [-7.238, -5.624, 18.195], [-3.226, -3.218, 18.181], [-7.241, -0.822, 18.166], [-3.235, -0.819, 19.719], [-11.258, -10.444, 19.73], [-7.243, -8.025, 19.742], [-3.235, -5.626, 19.744], [-7.242, -3.223, 19.716], [-1.224, -2.008, 19.692], [-9.248, -11.649, 19.685], [-5.244, -9.236, 19.724], [-9.258, -6.822, 19.734], [-5.238, -4.435, 19.737], [-5.24, -11.637, 19.717], [-9.25, -9.242, 19.748], [-5.239, -6.833, 19.735], [-9.252, -4.421, 19.691], [-5.236, -2.027, 19.685], [-7.25, -10.436, 21.282], [-3.25, -8.03, 21.278], [-7.251, -5.627, 21.277], [-3.245, -3.227, 21.259], [-7.251, -0.818, 21.249], [-8.617, -3.228, 21.76], [-4.594, -0.815, 21.769], [-4.604, -10.412, 21.796], [-8.585, -8.005, 21.812], [-4.576, -5.658, 21.836], [-1.916, -0.811, 22.299], [-9.954, -10.432, 22.307], [-5.936, -8.031, 22.37], [-1.935, -5.616, 22.358], [-5.944, -3.235, 22.324]]}}, {"contact_face": "(110)", "contact_strains_percent": [-0.2, -5.9], "area_angstrom2": 96.5, "formula": "As53Cu64Ga48Mg37", "electron_barrier_eV": 0.45, "hole_barrier_eV": 0.77, "interface_energy_J_per_m2": 0.5, "rough_electron_barriers_at_the_semiconductors_upper_and_lower_faces_from_the_field_in_its_middle_eV": [0.32, 0.59], "k_mesh": [4, 2, 1], "largest_force_eV_per_angstrom": 0.087, "relaxation_settled": true, "thickest_mixed_layer_angstrom": 0.4, "contact_atoms": 101, "contact_atoms_over_3.6_angstrom_from_the_semiconductors": 67, "structure_from_the_learned_potential": {"lattice_angstrom": [[8.019, 0.0, 0.0], [0.0, 12.029, 0.0], [-2.902, 0.027, 38.329]], "species": ["Mg", "Mg", "Cu", "Cu", "Mg", "Mg", "Cu", "Mg", "Mg", "Cu", "Cu", "Cu", "Cu", "Cu", "Cu", "Cu", "Cu", "Cu", "Mg", "Mg", "Cu", "Mg", "Cu", "Cu", "Cu", "Mg", "Mg", "Mg", "As", "As", "As", "As", "As", "As", "Ga", "Ga", "Ga", "Ga", "Ga", "Ga", "As", "As", "As", "As", "As", "As", "Ga", "Ga", "Ga", "Ga", "Ga", "Ga", "As", "As", "As", "As", "As", "As", "Ga", "Ga", "Ga", "Ga", "Ga", "Ga", "As", "As", "As", "As", "As", "As", "Ga", "Ga", "Ga", "Ga", "Ga", "Ga", "As", "As", "As", "As", "As", "As", "Ga", "Ga", "Ga", "Ga", "Ga", "Ga", "As", "As", "As", "As", "As", "As", "Ga", "Ga", "Ga", "Ga", "Ga", "Ga", "As", "As", "As", "As", "As", "As", "Ga", "Ga", "Ga", "Ga", "Ga", "Ga", "As", "As", "As", "As", "As", "As", "Ga", "Ga", "Ga", "Ga", "Ga", "Ga", "Mg", "As", "As", "As", "As", "As", "Cu", "Cu", "Cu", "Cu", "Mg", "Cu", "Mg", "Cu", "Mg", "Mg", "Mg", "Mg", "Cu", "Cu", "Cu", "Cu", "Cu", "Cu", "Cu", "Cu", "Cu", "Cu", "Cu", "Mg", "Mg", "Cu", "Mg", "Mg", "Mg", "Mg", "Cu", "Cu", "Cu", "Cu", "Cu", "Cu", "Cu", "Cu", "Cu", "Cu", "Cu", "Cu", "Mg", "Mg", "Mg", "Mg", "Mg", "Mg", "Cu", "Cu", "Cu", "Cu", "Cu", "Cu", "Cu", "Cu", "Cu", "Cu", "Cu", "Cu", "Mg", "Mg", "Mg", "Mg", "Mg", "Mg", "Cu", "Cu", "Cu", "Cu", "Cu", "Cu"], "cartesian_positions_angstrom": [[7.931, 0.48, -15.713], [0.036, 3.537, -15.6], [5.286, 0.005, -15.478], [6.566, 10.011, -15.475], [2.596, 8.554, -15.472], [2.621, 11.562, -15.481], [7.982, 8.047, -15.448], [5.327, 7.518, -15.456], [5.358, 4.523, -15.459], [1.382, 6.049, -15.43], [2.704, 4.021, -15.431], [4.008, 2.015, -15.393], [6.231, 2.017, -14.318], [1.8, 1.938, -14.305], [7.387, 5.98, -14.243], [0.555, 10.167, -14.247], [4.49, 10.006, -14.236], [3.389, 6.047, -14.127], [1.42, 4.372, -13.004], [6.529, 8.686, -13.012], [6.82, 3.991, -12.966], [1.311, 7.616, -12.962], [2.462, 10.102, -12.969], [5.497, 6.116, -12.937], [3.959, 8.053, -12.831], [4.184, 0.396, -12.845], [4.184, 3.551, -12.836], [0.167, 0.502, -12.68], [2.232, 2.019, -11.959], [6.089, 1.931, -11.946], [7.75, 5.92, -11.572], [0.223, 10.11, -11.581], [3.622, 5.961, -11.49], [4.294, 10.068, -11.457], [5.79, 5.978, -10.006], [2.177, 10.029, -10.005], [6.236, 10.083, -9.922], [1.75, 5.961, -9.87], [1.293, 1.991, -9.712], [6.844, 2.028, -9.663], [6.009, 8.01, -8.603], [1.977, 8.027, -8.572], [2.045, 11.998, -8.525], [5.991, 4.026, -8.521], [6.106, 0.01, -8.477], [1.945, 3.992, -8.455], [4.005, 8.02, -7.135], [8.0, 8.017, -7.121], [4.041, 0.004, -7.111], [4.0, 3.998, -7.091], [0.066, 11.959, -7.044], [7.973, 4.075, -7.037], [4.012, 1.997, -5.677], [4.012, 6.021, -5.693], [4.012, 10.016, -5.696], [8.02, 2.001, -5.686], [8.016, 6.054, -5.649], [8.019, 9.98, -5.65], [6.015, 10.024, -4.253], [6.015, 2.005, -4.253], [6.015, 6.015, -4.253], [2.005, 10.024, -4.253], [2.005, 2.005, -4.253], [2.005, 6.015, -4.253], [6.015, 0.0, -2.835], [6.015, 4.01, -2.835], [6.015, 8.019, -2.835], [2.005, 12.029, -2.835], [2.005, 4.01, -2.835], [2.005, 8.019, -2.835], [0.0, 8.019, -1.418], [0.0, 0.0, -1.418], [0.0, 4.01, -1.418], [4.01, 8.019, -1.418], [4.01, 0.0, -1.418], [4.01, 4.01, -1.418], [0.0, 10.024, 0.0], [0.0, 2.005, 0.0], [0.0, 6.015, 0.0], [4.01, 10.024, 0.0], [4.01, 2.005, 0.0], [4.01, 6.015, 0.0], [2.005, 6.015, 1.418], [2.005, 10.024, 1.418], [2.005, 2.005, 1.418], [6.015, 6.015, 1.418], [6.015, 10.024, 1.418], [6.015, 2.005, 1.418], [2.005, 8.019, 2.835], [2.005, 12.029, 2.835], [2.005, 4.01, 2.835], [6.015, 8.019, 2.835], [6.015, 12.029, 2.835], [6.015, 4.01, 2.835], [4.01, 4.01, 4.253], [4.01, 8.019, 4.253], [4.01, 0.0, 4.253], [8.019, 4.01, 4.253], [8.019, 8.019, 4.253], [8.019, 0.0, 4.253], [4.013, 6.011, 5.672], [4.009, 10.026, 5.673], [4.034, 2.004, 5.681], [8.004, 6.027, 5.691], [8.008, 10.024, 5.689], [8.013, 1.992, 5.695], [2.024, 2.027, 7.058], [2.008, 6.004, 7.063], [2.005, 10.034, 7.079], [5.995, 6.031, 7.112], [5.997, 10.033, 7.103], [6.016, 1.984, 7.137], [2.156, 7.998, 8.463], [2.03, 0.043, 8.474], [1.918, 4.01, 8.506], [5.988, 4.022, 8.536], [6.001, 8.058, 8.606], [5.892, 11.974, 8.63], [0.146, 8.008, 9.789], [3.93, 4.011, 9.853], [0.036, 0.059, 9.847], [7.959, 4.001, 9.995], [3.985, 8.209, 10.163], [3.772, 11.821, 10.199], [5.986, 10.08, 10.96], [0.895, 10.015, 11.226], [7.22, 1.943, 11.359], [0.398, 6.085, 11.396], [4.252, 5.934, 11.439], [3.371, 2.124, 11.447], [3.546, 9.999, 11.86], [6.354, 6.069, 12.613], [1.218, 2.051, 12.618], [4.953, 8.142, 12.681], [2.39, 7.517, 12.776], [7.785, 4.038, 12.77], [5.119, 0.566, 12.806], [2.548, 12.016, 12.812], [2.368, 4.542, 12.833], [5.193, 3.566, 12.854], [7.587, 8.495, 12.968], [7.842, 11.634, 12.986], [5.595, 10.15, 13.806], [1.868, 9.987, 13.865], [7.233, 2.05, 13.999], [4.441, 6.069, 14.011], [0.303, 6.05, 14.01], [3.099, 2.069, 14.027], [7.734, 10.054, 15.172], [6.423, 0.038, 15.211], [1.054, 8.057, 15.209], [2.39, 6.045, 15.231], [5.147, 2.075, 15.232], [3.709, 8.554, 15.257], [1.114, 3.554, 15.303], [3.772, 4.064, 15.283], [6.428, 4.563, 15.307], [3.772, 11.57, 15.286], [6.375, 7.532, 15.331], [1.12, 0.575, 15.33], [5.733, 10.056, 16.448], [0.415, 6.072, 16.531], [3.137, 2.051, 16.522], [1.711, 10.066, 16.459], [4.396, 6.062, 16.526], [7.118, 2.035, 16.522], [3.724, 10.053, 17.738], [6.427, 6.057, 17.798], [1.108, 2.06, 17.777], [2.408, 0.035, 17.762], [5.081, 8.066, 17.773], [7.777, 4.057, 17.79], [5.088, 0.552, 17.764], [7.735, 8.566, 17.774], [2.413, 4.564, 17.808], [7.766, 11.551, 17.76], [2.417, 7.556, 17.786], [5.118, 3.547, 17.797], [1.716, 10.056, 19.026], [4.424, 6.07, 19.052], [7.128, 2.051, 19.052], [5.728, 10.066, 19.017], [0.426, 6.058, 19.067], [3.092, 2.039, 19.053], [7.719, 10.051, 20.303], [2.441, 6.065, 20.346], [5.11, 2.059, 20.282], [6.414, 0.037, 20.27], [1.073, 8.062, 20.323], [3.772, 4.059, 20.31], [1.049, 0.54, 20.297], [3.721, 8.556, 20.314], [6.45, 4.573, 20.29], [3.726, 11.536, 20.218], [6.444, 7.562, 20.324], [1.119, 3.546, 20.334], [5.69, 10.071, 21.575], [0.448, 6.053, 21.616], [3.076, 2.037, 21.565], [1.699, 10.081, 21.571], [4.486, 6.071, 21.58], [7.132, 2.045, 21.585]]}, "structure_relaxed_in_r2scan": {"lattice_angstrom": [[8.019, 0.0, 0.0], [0.0, 12.029, 0.0], [-2.914, 0.025, 38.352]], "species": ["Mg", "Mg", "Cu", "Cu", "Mg", "Mg", "Cu", "Mg", "Mg", "Cu", "Cu", "Cu", "Cu", "Cu", "Cu", "Cu", "Cu", "Cu", "Mg", "Mg", "Cu", "Mg", "Cu", "Cu", "Cu", "Mg", "Mg", "Mg", "As", "As", "As", "As", "As", "As", "Ga", "Ga", "Ga", "Ga", "Ga", "Ga", "As", "As", "As", "As", "As", "As", "Ga", "Ga", "Ga", "Ga", "Ga", "Ga", "As", "As", "As", "As", "As", "As", "Ga", "Ga", "Ga", "Ga", "Ga", "Ga", "As", "As", "As", "As", "As", "As", "Ga", "Ga", "Ga", "Ga", "Ga", "Ga", "As", "As", "As", "As", "As", "As", "Ga", "Ga", "Ga", "Ga", "Ga", "Ga", "As", "As", "As", "As", "As", "As", "Ga", "Ga", "Ga", "Ga", "Ga", "Ga", "As", "As", "As", "As", "As", "As", "Ga", "Ga", "Ga", "Ga", "Ga", "Ga", "As", "As", "As", "As", "As", "As", "Ga", "Ga", "Ga", "Ga", "Ga", "Ga", "Mg", "As", "As", "As", "As", "As", "Cu", "Cu", "Cu", "Cu", "Mg", "Cu", "Mg", "Cu", "Mg", "Mg", "Mg", "Mg", "Cu", "Cu", "Cu", "Cu", "Cu", "Cu", "Cu", "Cu", "Cu", "Cu", "Cu", "Mg", "Mg", "Cu", "Mg", "Mg", "Mg", "Mg", "Cu", "Cu", "Cu", "Cu", "Cu", "Cu", "Cu", "Cu", "Cu", "Cu", "Cu", "Cu", "Mg", "Mg", "Mg", "Mg", "Mg", "Mg", "Cu", "Cu", "Cu", "Cu", "Cu", "Cu", "Cu", "Cu", "Cu", "Cu", "Cu", "Cu", "Mg", "Mg", "Mg", "Mg", "Mg", "Mg", "Cu", "Cu", "Cu", "Cu", "Cu", "Cu"], "cartesian_positions_angstrom": [[7.939, 0.466, -15.721], [0.043, 3.541, -15.613], [5.284, 0.003, -15.495], [6.573, 10.006, -15.503], [2.596, 8.552, -15.483], [2.621, 11.571, -15.506], [7.985, 8.038, -15.481], [5.324, 7.52, -15.481], [5.366, 4.513, -15.476], [1.388, 6.045, -15.433], [2.719, 4.016, -15.429], [4.021, 2.016, -15.38], [6.243, 2.002, -14.316], [1.814, 1.926, -14.291], [7.394, 5.975, -14.242], [0.551, 10.171, -14.26], [4.506, 10.01, -14.244], [3.383, 6.039, -14.102], [1.42, 4.372, -13.015], [6.538, 8.69, -13.043], [6.829, 3.988, -12.984], [1.295, 7.628, -12.977], [2.465, 10.109, -12.996], [5.507, 6.126, -12.937], [3.953, 8.062, -12.83], [4.188, 0.391, -12.866], [4.183, 3.564, -12.839], [0.174, 0.509, -12.677], [2.247, 2.032, -11.951], [6.081, 1.952, -11.946], [7.743, 5.91, -11.559], [0.231, 10.115, -11.571], [3.629, 5.968, -11.486], [4.267, 10.076, -11.447], [5.793, 5.974, -9.99], [2.176, 10.05, -9.994], [6.241, 10.076, -9.945], [1.737, 5.98, -9.877], [1.287, 2.004, -9.72], [6.842, 2.015, -9.668], [6.003, 8.015, -8.59], [1.978, 8.039, -8.56], [2.042, 12.016, -8.51], [5.985, 4.015, -8.507], [6.094, -0.003, -8.476], [1.949, 4.007, -8.457], [4.003, 8.02, -7.128], [7.997, 8.019, -7.122], [4.044, 0.004, -7.112], [3.993, 4.0, -7.091], [0.057, 11.96, -7.048], [7.976, 4.075, -7.044], [4.011, 1.998, -5.67], [4.012, 6.019, -5.683], [4.011, 10.023, -5.686], [8.018, 2.002, -5.679], [8.017, 6.054, -5.644], [8.018, 9.984, -5.644], [6.015, 10.024, -4.253], [6.015, 2.005, -4.253], [6.015, 6.015, -4.253], [2.005, 10.024, -4.253], [2.005, 2.005, -4.253], [2.005, 6.015, -4.253], [6.015, 0.0, -2.835], [6.015, 4.01, -2.835], [6.015, 8.019, -2.835], [2.005, 12.029, -2.835], [2.005, 4.01, -2.835], [2.005, 8.019, -2.835], [0.0, 8.019, -1.418], [0.0, 0.0, -1.418], [0.0, 4.01, -1.418], [4.01, 8.019, -1.418], [4.01, 0.0, -1.418], [4.01, 4.01, -1.418], [0.0, 10.024, 0.0], [0.0, 2.005, 0.0], [0.0, 6.015, 0.0], [4.01, 10.024, 0.0], [4.01, 2.005, 0.0], [4.01, 6.015, 0.0], [2.005, 6.015, 1.418], [2.005, 10.024, 1.418], [2.005, 2.005, 1.418], [6.015, 6.015, 1.418], [6.015, 10.024, 1.418], [6.015, 2.005, 1.418], [2.005, 8.019, 2.835], [2.005, 12.029, 2.835], [2.005, 4.01, 2.835], [6.015, 8.019, 2.835], [6.015, 12.029, 2.835], [6.015, 4.01, 2.835], [4.01, 4.01, 4.253], [4.01, 8.019, 4.253], [4.01, 0.0, 4.253], [8.019, 4.01, 4.253], [8.019, 8.019, 4.253], [8.019, 0.0, 4.253], [4.009, 6.012, 5.667], [4.009, 10.027, 5.668], [4.039, 2.007, 5.677], [7.998, 6.024, 5.677], [8.012, 10.024, 5.679], [8.014, 1.997, 5.682], [2.024, 2.024, 7.06], [1.997, 6.013, 7.065], [2.003, 10.028, 7.088], [5.995, 6.035, 7.112], [6.006, 10.034, 7.103], [6.027, 1.984, 7.142], [2.131, 8.0, 8.47], [2.035, 0.037, 8.471], [1.93, 4.014, 8.492], [5.988, 4.026, 8.526], [5.984, 8.058, 8.584], [5.898, 11.983, 8.61], [0.114, 8.039, 9.827], [3.935, 4.0, 9.878], [0.041, 0.043, 9.873], [7.972, 4.008, 9.989], [3.977, 8.212, 10.16], [3.786, 11.811, 10.196], [5.97, 10.108, 11.018], [0.98, 10.022, 11.255], [7.202, 1.966, 11.349], [0.416, 6.087, 11.396], [4.264, 5.948, 11.428], [3.355, 2.093, 11.421], [3.518, 9.976, 11.833], [6.356, 6.069, 12.588], [1.221, 2.033, 12.604], [4.968, 8.152, 12.697], [2.392, 7.521, 12.78], [7.791, 4.032, 12.754], [5.122, 0.568, 12.804], [2.538, 11.998, 12.833], [2.379, 4.544, 12.837], [5.186, 3.557, 12.847], [7.582, 8.504, 12.958], [7.822, 11.635, 12.971], [5.603, 10.167, 13.786], [1.845, 9.961, 13.831], [7.238, 2.053, 13.993], [4.434, 6.069, 13.989], [0.31, 6.044, 13.993], [3.117, 2.06, 14.002], [7.739, 10.056, 15.183], [6.43, 0.041, 15.227], [1.046, 8.05, 15.226], [2.394, 6.048, 15.227], [5.151, 2.073, 15.216], [3.707, 8.559, 15.254], [1.12, 3.557, 15.297], [3.772, 4.061, 15.29], [6.426, 4.562, 15.294], [3.772, 11.569, 15.288], [6.372, 7.535, 15.322], [1.118, 0.572, 15.314], [5.723, 10.05, 16.426], [0.411, 6.062, 16.524], [3.136, 2.048, 16.511], [1.723, 10.068, 16.44], [4.406, 6.056, 16.516], [7.111, 2.043, 16.524], [3.725, 10.061, 17.742], [6.425, 6.053, 17.809], [1.108, 2.062, 17.77], [2.398, 0.037, 17.768], [5.083, 8.066, 17.785], [7.777, 4.055, 17.81], [5.088, 0.544, 17.777], [7.727, 8.566, 17.784], [2.413, 4.562, 17.812], [7.76, 11.553, 17.764], [2.415, 7.559, 17.796], [5.117, 3.547, 17.802], [1.715, 10.057, 19.032], [4.413, 6.066, 19.052], [7.133, 2.043, 19.062], [5.731, 10.07, 19.014], [0.426, 6.058, 19.074], [3.085, 2.03, 19.065], [7.718, 10.051, 20.311], [2.434, 6.061, 20.37], [5.11, 2.06, 20.29], [6.413, 0.036, 20.275], [1.063, 8.06, 20.327], [3.766, 4.058, 20.309], [1.045, 0.534, 20.293], [3.719, 8.546, 20.315], [6.447, 4.567, 20.296], [3.72, 11.542, 20.226], [6.439, 7.563, 20.333], [1.116, 3.556, 20.334], [5.688, 10.056, 21.571], [0.438, 6.05, 21.636], [3.081, 2.039, 21.592], [1.697, 10.076, 21.576], [4.473, 6.071, 21.597], [7.129, 2.041, 21.616]]}}], "notes_on_the_results": {"notes": ["in cells 1 and 2 the two interfaces together are rich in the semiconductor's anions, as the search could choose among a face's endings and add atoms; a real contact with fewer to draw on could have another barrier", "in 1 of its 2 cells the two crystals have mixed, so the interface isn't abrupt: the barrier there is that of the mixed layer found, and not of the contact's own crystal and face, and the interface energy includes the heat of that reaction, as far as this thin cell and short search let it go", "the search could add or remove atoms at the chemical potentials given, as if from a reservoir, and the interface energy includes what that gained; had the two crystals been their only source, with pure elements left over, the same cells would give 0.79 J/m², or less if those elements reacted in turn", "the calculated gap is 0.2 to 0.4 eV narrower than the measured one"]}, "run_times": ["structure search with the learned potential PET-MAD, 2 runs (202 to 208 atoms): 1,159 to 1,262 s each on 16 vCPUs (AMD EPYC).", "r²SCAN relaxation in our DFT code, 2 runs (202 to 208 atoms): 170 to 381 s each on 60 vCPUs (AMD EPYC).", "r²SCAN single point in our DFT code (208 atoms): 769 s on 60 vCPUs (AMD EPYC).", "r²SCAN single point in our DFT code (202 atoms): 152 s on 60 vCPUs (AMD EPYC)."]}